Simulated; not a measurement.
{"formula": "RbHI3", "space_group": "C2/m", "property": "Bader charges", "method": {"name": "r²SCAN+rVV10, with Bader's analysis of the density", "program": "our DFT code", "known_error": "In our tests on over 100 crystals, our DFT code's and VASP's mean charges of an element differed by 0.01 e in the median, and by about 0.3 e at most, in perchlorates, where our DFT code's match a calculation with all the electrons."}, "notes": ["Sites are numbered by element in the order of the structure's list, and are given only where an element's atoms differ by 0.05 e or more.", "A Bader charge is not an oxidation state: in a salt it's usually smaller, and in an alloy it also counts how the atoms share the space.", "Our own script averages the atoms' charges, and gives any maximum of the density on a bond between two like atoms of a non-metal or metalloid to those atoms.", "The values leave out spin–orbit coupling.", "The remaining notes are on the crystal's structure and ground state.", "The gap of a halide in r²SCAN+rVV10 is typically 25 to 35% too narrow, by our tests.", "With spin–orbit coupling a gap in r²SCAN+rVV10 is usually too narrow, so it needn't be nearer the real one than the gap without."], "caution": "The crystal's structure or ground state is in some doubt; see the notes after the results.", "values": {"mean_charges_e": {"Rb": 0.84, "H": 0.04, "I": -0.29}, "charges_of_unlike_sites_e": {"I1": -0.16, "I2": -0.54, "I3": -0.18}, "mean_basin_volumes_Å3": {"Rb": 30.0, "H": 6.4, "I": 52.9}}, "structure": {"cell": {"a": 12.977, "b": 6.643, "c": 11.13, "beta": 117.63}, "sites": [["Rb", "4i", 0.1335, 0, 0.327], ["H", "4i", 0.2087, 0, 0.8812], ["I", "4i", 0.1421, 0, 0.9809], ["I", "4i", 0.2571, 0, 0.7088], ["I", "4i", 0.4407, 0, 0.5799]], "relaxed_in": "r²SCAN+rVV10", "starting_structure": "a calculated one from the Alexandria database"}, "ground_state": {"method": "r²SCAN+rVV10", "program": "our DFT code", "energy_above_hull_meV_per_atom": 82, "magnetic_order": "none"}, "notes_on_the_results": {"notes": ["The basins leave out 8% of the cell, where the density is under 0.001 electrons per bohr³.", "The remaining notes are on the crystal's structure and ground state.", "The crystal's relaxation began in space group P-1 with 10 atoms in the primitive cell, and ended within 0.03 Å of the higher symmetry of space group C2/m.", "Started from a learned potential's guess instead, DFT relaxes the crystal into another form, with space group P-1 and 38.14 Å³ per atom, which is 38 meV per atom lower.", "Another structure of this formula, one from Alexandria in space group P-1, lies 38 meV per atom below the crystal."]}, "run_times": {"this_property": ["Our DFT code, r²SCAN+rVV10 single point with Bader charges (10 atoms, 108 k-points): 19 s on 16 vCPUs (Intel Xeon)."]}}